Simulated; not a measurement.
{"series": "abstraction by a radical, as the crystal changes (reaction: H(g) + SiH₃* → SiH₂* + H₂(g); face: (001)-2×1; cover of the other sites: H; other atom's group: H)", "what_changes": "the crystal", "about": "These values are gathered from the members' own records, and the series may have further members that aren't given here. A pair of members is compared in the methods that have both. The methods disagree on it if two put it in opposite orders, each by more than any stated margin, and it's otherwise too close to tell if one is within that margin. Signs are counted likewise. A percentage is null where the mean size is within the margin. Agreement between methods doesn't show that they're right.", "quantities": [{"quantity": "the largest rise on the whole way from the reactants to the products, any desorption included, in eV", "methods_and_checks": [{"for": ["3C-SiC, at a surface Si atom"], "about": "Plane-wave PAW DFT on slabs in the DFT code, with no zero-point terms. A learned potential proposed the structures, r²SCAN+rVV10 converged them, and any other method is a single point on those. This sort of step missed our check against measurements. Against 3 measured activation energies for an H atom to take hydrogen from silicon or diamond, with zero-point terms added and the lowest of our mechanisms for each, r²SCAN+rVV10 was off by 0.15 eV on average (131% of their mean size), and too low in each. Most of that error is diamond's, as silicon has almost no barrier. RPBE has no dispersion term, so can put a state that dispersion binds, as it does a large adsorbed molecule, far too high. The methods' agreement is therefore also counted without it."}, {"for": ["diamond, at a surface C atom"], "about": "Plane-wave PAW DFT on slabs in the DFT code, with no zero-point terms. A learned potential proposed the structures, r²SCAN+rVV10 converged them, and any other method is a single point on those. This sort of step missed our check against measurements. Against 3 measured activation energies for an H atom to take hydrogen from silicon or diamond, with zero-point terms added and the lowest of our mechanisms for each, r²SCAN+rVV10 was off by 0.15 eV on average (131% of their mean size), and too low in each. Most of that error is diamond's, as silicon has almost no barrier. RPBE has no dispersion term, so can put a state that dispersion binds, as it does a large adsorbed molecule, far too high. The methods' agreement is therefore also counted without it. A value “on a cluster” is a hybrid's on the slab, corrected to the named method on a cluster that is cut from it, and so isn't independent of that hybrid's."}], "members": [{"member": "3C-SiC, at a surface Si atom", "note": "No saddle was found.", "r²SCAN+rVV10": 0.0}, {"member": "diamond, at a surface C atom", "note": "No saddle was found.", "r²SCAN+rVV10": 0.04, "CCSD(T) on a cluster": 0.06, "HSE06-D3(BJ)": 0.07, "rev-vdW-DF2": 0.05, "RPBE": 0.06, "ωB97M-V": 0.06}]}, {"quantity": "the reaction energy, in eV", "methods_and_checks": [{"for": ["3C-SiC, at a surface Si atom"], "about": "Plane-wave PAW DFT on slabs in the DFT code, with no zero-point terms. A learned potential proposed the structures, r²SCAN+rVV10 converged them, and any other method is a single point on those. This sort of step missed our check against measurements. Against 3 measured activation energies for an H atom to take hydrogen from silicon or diamond, with zero-point terms added and the lowest of our mechanisms for each, r²SCAN+rVV10 was off by 0.15 eV on average (131% of their mean size), and too low in each. Most of that error is diamond's, as silicon has almost no barrier. RPBE has no dispersion term, so can put a state that dispersion binds, as it does a large adsorbed molecule, far too high. The methods' agreement is therefore also counted without it."}, {"for": ["diamond, at a surface C atom"], "about": "Plane-wave PAW DFT on slabs in the DFT code, with no zero-point terms. A learned potential proposed the structures, r²SCAN+rVV10 converged them, and any other method is a single point on those. This sort of step missed our check against measurements. Against 3 measured activation energies for an H atom to take hydrogen from silicon or diamond, with zero-point terms added and the lowest of our mechanisms for each, r²SCAN+rVV10 was off by 0.15 eV on average (131% of their mean size), and too low in each. Most of that error is diamond's, as silicon has almost no barrier. RPBE has no dispersion term, so can put a state that dispersion binds, as it does a large adsorbed molecule, far too high. The methods' agreement is therefore also counted without it. A value “on a cluster” is a hybrid's on the slab, corrected to the named method on a cluster that is cut from it, and so isn't independent of that hybrid's."}], "members": [{"member": "3C-SiC, at a surface Si atom", "r²SCAN+rVV10": -0.86, "HSE06-D3(BJ)": -0.76, "rev-vdW-DF2": -0.94, "RPBE": -0.89, "ωB97M-V": -0.67}, {"member": "diamond, at a surface C atom", "r²SCAN+rVV10": -0.71, "CCSD(T) on a cluster": -0.58, "HSE06-D3(BJ)": -0.6, "rev-vdW-DF2": -0.8, "RPBE": -0.77, "ωB97M-V": -0.51}], "agreement": {"margin": 0.03, "all methods but RPBE and CCSD(T) on a cluster": {"on_each_member's_sign": {"agree": 2, "disagree": 0}, "on_each_pair's_order": {"agree": 1, "disagree": 0}}, "all methods": {"on_each_member's_sign": {"agree": 2, "disagree": 0}, "on_each_pair's_order": {"agree": 1, "disagree": 0}}, "HSE06-D3(BJ) against r²SCAN+rVV10": {"on_each_member's_sign": {"agree": 2, "disagree": 0}, "on_each_pair's_order": {"agree": 1, "disagree": 0}, "mean_difference": 0.105, "mean_absolute_difference_as_percent_of_the_mean_size": 13.4, "mean_absolute_difference_in_changes_between_members_as_percent_of_their_mean_size": 6.7}, "rev-vdW-DF2 against r²SCAN+rVV10": {"on_each_member's_sign": {"agree": 2, "disagree": 0}, "on_each_pair's_order": {"agree": 1, "disagree": 0}, "mean_difference": -0.085, "mean_absolute_difference_as_percent_of_the_mean_size": 10.8, "mean_absolute_difference_in_changes_between_members_as_percent_of_their_mean_size": 6.7}, "ωB97M-V against r²SCAN+rVV10": {"on_each_member's_sign": {"agree": 2, "disagree": 0}, "on_each_pair's_order": {"agree": 1, "disagree": 0}, "mean_difference": 0.195, "mean_absolute_difference_as_percent_of_the_mean_size": 24.8, "mean_absolute_difference_in_changes_between_members_as_percent_of_their_mean_size": 6.7}, "RPBE against r²SCAN+rVV10": {"on_each_member's_sign": {"agree": 2, "disagree": 0}, "on_each_pair's_order": {"agree": 1, "disagree": 0}, "mean_difference": -0.045, "mean_absolute_difference_as_percent_of_the_mean_size": 5.7, "mean_absolute_difference_in_changes_between_members_as_percent_of_their_mean_size": 20.0}}}]}